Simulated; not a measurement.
{"formula": "Sr2RhAs", "space_group": "P2_1/m", "property": "relaxed structure and formation energy", "method": {"name": "r²SCAN+rVV10", "program": "dft"}, "notes": ["A learned potential took the relaxation's first steps, and DFT finished it. No distortion of lower symmetry was looked for, except any that an order of spins or orbitals brings, so the crystal may be unstable against one.", "The hull is built from a list of measured and predicted phases of these elements, in the same method. Most of those were relaxed by a learned potential and then loosely by DFT, which in a few left the potential's cell as it was.", "In our tests the cohesive energies of 22 transition metals missed by 0.4 eV per atom on average, and a compound carries its elements' errors in proportion.", "A label such as Sr1 counts that element's sites, in the structure's order.", "The formation energy is relative to fcc Sr (ferromagnetic in r²SCAN+rVV10, unlike the real metal; the moments lower that metal by about 8 meV per Sr atom), fcc Rh and grey As.", "Our list of phases has no other structure of this formula, so none was compared."], "caution": "Some of these results are doubtful; see the notes after them.", "structure": {"cell": {"a": 5.541, "b": 4.618, "c": 8.562, "beta": 100.78}, "sites": [["Sr", "2e", 0.2136, 0.25, 0.4339], ["Sr", "2e", 0.7249, 0.25, 0.9203], ["Rh", "2e", 0.1867, 0.25, 0.7705], ["As", "2e", 0.6786, 0.25, 0.2702]], "relaxed_in": "r²SCAN+rVV10", "before_relaxation": {"source": "a calculated one from the Alexandria database", "space_group": "P2_1/m", "cell": {"a": 5.711, "b": 4.581, "c": 8.703, "beta": 102.3}, "sites": [["Sr", "2e", 0.2099, 0.25, 0.4298], ["Sr", "2e", 0.7222, 0.25, 0.926], ["Rh", "2e", 0.1833, 0.25, 0.7713], ["As", "2e", 0.6714, 0.25, 0.2742]]}}, "values": {"formation_energy_eV_per_atom": -0.815, "energy_above_hull_meV_per_atom": 132, "cohesive_energy_eV_per_atom": 4.01, "band_gap_eV": 0.0, "states_at_fermi_level_per_eV_per_atom": 0.1, "unenhanced_sommerfeld_coefficient_mJ_per_K2_per_mol_of_atoms": 0.25, "density_g_per_cm3": 5.45, "volume_Å3_per_atom": 26.9, "magnetic_order": "none", "dimensions_of_bonding": 3, "is_polar": false, "nearest_neighbours_Å": {"Rh–As": 2.47, "Sr–Rh": 2.91}, "neighbours": {"Sr1": "3 Rh (1 at 2.91 and 2 at 3.44 Å), 4 As (1 at 3.03, 1 at 3.15 and 2 at 3.40 Å) and 6 Sr (2 at 3.64, 2 at 3.88 and 2 at 3.92 Å)", "Sr2": "4 Rh (1 at 3.02, 1 at 3.07 and 2 at 3.48 Å), 3 As (1 at 3.05 and 2 at 3.41 Å) and 6 Sr (2 at 3.83, 2 at 3.86 and 2 at 3.88 Å)", "Rh": "2 As at 2.47 Å (138° apart) and 7 Sr (3 at 2.91 to 3.07 and 4 at 3.44 to 3.48 Å)", "As": "2 Rh at 2.47 Å (138° apart) and 7 Sr at 3.03 to 3.41 Å"}, "lowest_mixture_of_other_formulas": [{"formula": "Sr3As2", "space_group": "Pnma", "share_of_atoms": 0.625, "formation_energy_eV_per_atom": -1.357, "structure_is_by_analogy": true}, {"formula": "SrRh2", "space_group": "Fd-3m", "share_of_atoms": 0.375, "formation_energy_eV_per_atom": -0.263, "structure_is_from": "the Materials Project"}], "energy_above_that_mixture_meV_per_atom": 132}, "notes_on_the_results": {"notes": ["The states at the Fermi level are averaged over about 0.1 eV. Its bands overlap so little that this average may be what gives it most of them, so they and the Sommerfeld coefficient are only rough.", "Through its 4 As, Sr1 shares edges with 5 Sr, and corners with 14 Sr (Sr–As–Sr 72 to 146°). Through its 3 As, Sr2 shares edges with 3 Sr, and corners with 12 Sr (Sr–As–Sr 72 to 146°). That count leaves out Rh.", "No moments survive from a start with parallel spins.", "It has no gap, as the valence and conduction bands overlap, by at least 0.14 eV.", "Its bands, in r²SCAN+rVV10, touch or overlap only slightly, and that functional can close a real gap."], "on_the_method": {"known_error": "On compounds with a large volume per atom in our tests, it missed measured formation enthalpies by 0.06 eV per atom and volumes by 1.7% on average. Its competing phases and elements may have used any of our builds. Put on one zero, their energies agreed within 0.13 meV per atom in nine of ten, but about one magnetic run in fifty ended in another state."}}, "run_times": {"relaxation_and_ground_state": ["The learned potential PET-MAD, first guess at the structure, which DFT may not use (8 atoms): 11 s on 4 vCPUs (Intel Xeon).", "r²SCAN+rVV10 single point, 2 runs (8 atoms): 7 s (150 k-points, light settings) and 17 s (50 k-points, spin-polarised) on 4 vCPUs.", "r²SCAN+rVV10 single point, 2 runs (8 atoms): 12 s (150 k-points, spin-polarised, light settings) and 13 s (432 k-points) on 16 vCPUs (Intel Xeon).", "r²SCAN+rVV10 relaxation, 2 runs (8 atoms, 196 k-points): 11 s (2 steps) and 22 s (9 steps) on 16 vCPUs (AMD EPYC).", "r²SCAN+rVV10 single point with band energies, 3 runs (8 atoms, 210 k-points): from 5 s (bands at 15 k-points) to 13 s (bands at 304 k-points) on 16 vCPUs, summing to 27 s.", "Together these used 25 vCPU-minutes."]}}